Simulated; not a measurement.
{"formula": "Ni7Pd3", "space_group": "C2/m", "property": "plasma frequency and Fermi velocity", "method": {"name": "r²SCAN", "program": "The DFT code and BoltzTraP2 26.3.1", "known_error": "In our tests on 28 metals, its plasma frequencies missed the measured ones by 13% in the median and were mostly too high, most of all in the magnets Fe and FeSn, at 1.7 and 2.6 times the measured."}, "notes": ["BoltzTraP2 interpolated the bands from 10298 irreducible k-points. The sums over the Fermi surface are at 300 K, without spin–orbit coupling. The plasma frequency is Drude's, unscreened. All electrons are taken to have one mean free path λ, which isn't calculated. Correlations that make electrons heavier are left out.", "These are the figures of the magnetic order that is given, and can change much with that order.", "The remaining notes are on the crystal's structure and ground state.", "r²SCAN can give a metal moments that are too large, or that the real one lacks, and can choose the wrong order."], "values": {"plasma_frequency_eV": 5.92, "rms_fermi_velocity_1e5_m_per_s": 3.77, "resistivity_times_mean_free_path_1e-16_ohm_m2": 7.39, "lowest_plasma_frequency_eV": 5.75, "highest_plasma_frequency_eV": 6.24, "resistivity_times_mean_free_path_along_best_axis_1e-16_ohm_m2": 6.85, "resistivity_times_mean_free_path_along_worst_axis_1e-16_ohm_m2": 8.28, "spin_polarisation_of_current_percent": 43}, "structure": {"cell": {"a": 13.107, "b": 3.643, "c": 5.135, "beta": 101.85}, "sites": [["Ni", "2a", 0, 0, 0], ["Ni", "4i", 0.1998, 0, 0.5975], ["Ni", "4i", 0.3995, 0, 0.6951], ["Ni", "4i", 0.403, 0, 0.1975], ["Pd", "2c", 0, 0, 0.5], ["Pd", "4i", 0.1962, 0, 0.1059]], "relaxed_in": "r²SCAN", "starting_structure": "a calculated one from the Alexandria database"}, "ground_state": {"method": "r²SCAN", "program": "dft", "energy_above_hull_meV_per_atom": 47, "magnetic_order": "ferromagnetic"}, "notes_on_the_results": {"notes": ["The plasma frequency is 6.24 eV at 21° from c, 5.77 along b and 5.75 at 10° from [101], with a root mean square of 5.92.", "The resistivity times λ is 6.85 × 10⁻¹⁶ Ω m² at 7° from c, 7.20 along b and 8.28 at 7° from the normal to the bc plane, with a harmonic mean of 7.39.", "The mean plasma frequency is 5.00 eV for the majority spin and 3.17 eV for the minority spin, which add in squares. In these sums the two spins have 0.13 and 1.01 states per eV and atom, with root-mean-square velocities of 9.54 and 2.14 × 10⁵ m/s. With one relaxation time, the current's spin polarisation is 43%, in favour of the majority spin."]}, "run_times": {"this_property": ["r²SCAN single point with band energies, 48 runs (10 atoms, 768 k-points, spin-polarised): from 41 s (bands at 184 k-points) to 82 s (bands at 377 k-points) on 16 vCPUs (AMD EPYC), summing to 47 min.", "BoltzTraP2, band interpolation and Boltzmann transport, 3 runs (10 atoms): from 39 s (22 bands, 1,318 irreducible k-points) to 53 s (21 bands, 494 irreducible k-points) on 4 vCPUs, summing to 2.3 min.", "BoltzTraP2, band interpolation and Boltzmann transport, 2 runs (10 atoms, 22 bands): 85 s (3,774 irreducible k-points) and 7.7 min (10,298 irreducible k-points) on 32 vCPUs.", "Together these used 17 vCPU-hours."]}}